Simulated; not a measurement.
{"material": "amorphous SiO₂/largely crystalline HfO₂ with an oxide layer of 75% Zr and 25% Dy", "family": "dipole layers between amorphous silica and largely crystalline hafnia", "design": {"dopant": "Dy", "codopant": "Zr", "share": 75}, "added_cations_1e14_per_cm2": {"Dy": 1.81, "Zr": 5.44}, "method": "Learned potentials made this structure. NEP89 quenched the two films, and PET-MAD relaxed them, and then, with every mass set to 25 u, melted the middle of the stack at 5000 K, held it at 3200 K for 4.5 ps, cooled it to 1400 K in 9 ps and then to 100 K, and relaxed it. r²SCAN in our DFT code at 500 eV (PAW, Γ point, dipole correction) then relaxed it for up to 12 steps, towards 0.12 eV/Å. Atoms tagged 0 stayed where the potentials put them, and those tagged 2 moved as one body. The undoped stacks' and crystalline oxides' values were calculated beforehand in our DFT code, with the same PAW files. A threshold shift is the vacuum step of a blank, which is the same stack with a layer of HfO₂, less this stack's. The learned potential is poor for open 4f shells, so it melted Y in place of Dy, and only the DFT relaxation tells the two apart. There Dy is trivalent, with its 4f electrons held in the core, so their levels are left out of the gap.", "check_against_measurements": "This method missed its check: for six elements, differences between mean shifts were 0.32 V off, where 0.25 was allowed and predicting no change gives 0.44. That supports a large change's direction, and not its size. The other quantities are unchecked. Measured with Dy alone, in other stacks: about −0.25 V from a 1 nm cap, of which an unknown share reached the interface (Van Elshocht et al., Journal of Vacuum Science and Technology B 27, 209, 2009). No measured shift was compared for Zr.", "limits": "There is no silicon channel, gate metal or fixed charge, and the layer was put at the interface by hand. The potentials have no explicit long-range electrostatics. PET-MAD's energies favour large dipoles more than r²SCAN's do, so it probably exaggerates differences between layers. The slab's free faces can set its gap. The melt's height is fixed by an assumed volume for each oxide, which the added thickness mostly repeats.", "note": "This is one small glass. Its step scatters from glass to glass by 0.6 to 1.2 V, depending on the layer, so only the mean of many is a prediction. A state's shares are as our DFT code divides it among the atoms, and another division would give other shares.", "caution": "Some of these results are doubtful; see the notes after them.", "zero_of_the_shifts": "The blank only adds HfO₂ to HfO₂, which should shift nothing, yet its vacuum step lies 0.26 ± 0.05 V from that of the stack with no layer, for an unknown cause. So the zero of these shifts is unsure by about that much, and those from the blank were mostly more negative than the measured ones. This layer's mean shift is negative from the blank and positive from the stack with no layer, so the calculation doesn't show which way it moves a threshold.", "threshold_shift_of_all_cells_V": {"mean": -0.199, "standard_error": 0.063, "cells": 128, "mean_from_the_stack_with_no_layer": 0.065}, "r2SCAN": {"vacuum_step_hafnia_less_silica_eV": -1.99, "slab_gap_eV": 3.562, "highest_filled_state_shares": {"Si": 0.03, "O": 0.95, "Hf": 0.0, "Dy": 0.02, "Zr": 0.0}, "lowest_empty_state_shares": {"Si": 0.01, "O": 0.35, "Hf": 0.16, "Dy": 0.0, "Zr": 0.49}, "threshold_shift_V": 0.742, "largest_force_left_eV_per_angstrom": 0.061, "dopants": {"Dy": {"effective_coordination_number": 3.84, "oxygen_bond_angstrom": 2.157, "share_of_its_oxygens_on_Si": 0.89, "share_of_its_oxygens_on_Hf": 0.11}, "Zr": {"effective_coordination_number": 4.87, "oxygen_bond_angstrom": 2.064, "share_of_its_oxygens_on_Si": 0.35, "share_of_its_oxygens_on_Hf": 0.52}}, "Si_O_Si_bridges": 41, "oxygens_on_one_Si": 14, "O_O_bonds": 0}, "structure_from_the_learned_potentials": {"cell_angstrom": [10.5, 10.5, 29.0], "elements": "Si O O O O O O Si O Si O O Si O Si Si O O O O O O O Si O Si Si Si O Si O O Si O Si O O O Si Si O O O O O O Si Si O O O O O O Si Si O O O O O Si Si O O O O Si O Si O Si Hf O O Hf O O Hf Hf Hf O O Hf O O Hf O O O O O O Hf Hf O O Hf O O O O O O O O Hf O O Hf O O Hf Hf O O Hf O O O O O O Hf O Hf O O O Hf O O O Hf Hf Hf Hf O O O O O Hf Hf O Dy O O Zr O Dy O Zr Zr O O O O O O Zr O Zr O O O Zr", "tags": "11101010101011101001100101010110001111101001011000011100110100110100000121111222111222112121221211121112111222122122121122212111121221212121222211111111111111111111111", "positions_angstrom": [[7.057, 3.99, 11.768], [1.973, 0.266, 10.68], [6.571, 2.583, 12.349], [4.388, 4.452, 6.069], [1.507, 8.525, 9.551], [7.135, 4.186, 6.001], [2.662, 2.522, 11.816], [8.097, 5.47, 6.377], [6.749, 10.421, 12.329], [2.338, 1.19, 5.813], [6.39, 1.08, 9.818], [5.652, 2.505, 7.446], [5.662, 7.533, 9.637], [7.084, 6.674, 9.833], [9.902, 5.128, 12.602], [0.326, 8.301, 8.438], [7.087, 8.021, 15.731], [5.387, 7.601, 8.046], [7.51, 8.94, 6.98], [6.401, 5.601, 14.921], [3.636, 5.901, 12.892], [2.685, 3.723, 7.781], [7.8, 0.941, 7.57], [1.792, 3.669, 11.016], [9.202, 10.196, 5.424], [5.955, 10.494, 10.96], [0.176, 9.542, 5.756], [4.188, 5.54, 11.438], [9.549, 5.746, 5.676], [3.173, 1.284, 10.913], [10.448, 5.265, 14.159], [5.148, 8.707, 5.784], [6.307, 1.23, 8.218], [0.181, 9.492, 7.37], [0.222, 10.243, 13.381], [7.28, 7.384, 13.006], [9.496, 8.286, 9.361], [4.489, 6.827, 10.456], [7.344, 5.195, 9.1], [5.132, 10.328, 6.041], [8.392, 4.418, 12.666], [1.743, 5.409, 5.841], [5.978, 4.854, 8.282], [2.956, 4.76, 10.673], [0.517, 6.892, 7.648], [3.546, 1.812, 9.418], [6.564, 7.12, 14.368], [0.481, 6.482, 6.074], [0.49, 7.967, 5.288], [2.345, 2.781, 5.355], [3.814, 0.568, 5.495], [6.006, 9.003, 10.273], [0.061, 9.53, 11.863], [0.523, 4.156, 11.875], [2.765, 4.144, 6.21], [6.256, 7.944, 6.716], [7.66, 4.091, 10.227], [5.66, 4.846, 11.641], [8.501, 5.274, 7.952], [4.494, 0.57, 11.577], [6.557, 0.323, 5.378], [7.849, 10.387, 6.309], [5.684, 8.949, 15.752], [9.863, 6.528, 11.863], [1.267, 0.123, 5.183], [1.226, 2.9, 9.66], [5.297, 0.058, 7.666], [2.272, 2.344, 8.526], [1.971, 1.234, 7.396], [5.749, 4.013, 6.892], [7.004, 6.656, 6.097], [1.522, 9.254, 10.995], [9.973, 2.152, 23.381], [4.677, 0.175, 19.409], [7.139, 3.982, 20.157], [0.657, 5.667, 19.701], [9.952, 0.279, 20.004], [3.575, 3.901, 23.808], [2.133, 7.4, 22.286], [4.724, 5.649, 23.374], [3.048, 3.864, 18.285], [7.057, 7.319, 20.192], [7.349, 5.703, 18.036], [9.971, 5.652, 23.39], [5.973, 5.65, 21.789], [6.015, 0.399, 23.756], [0.417, 2.156, 19.779], [1.908, 3.903, 20.077], [8.824, 7.403, 23.817], [4.84, 8.759, 17.127], [8.827, 0.408, 23.816], [1.951, 0.338, 20.068], [8.824, 3.9, 23.812], [4.722, 9.147, 23.38], [0.692, 9.049, 19.709], [0.723, 9.145, 21.805], [7.444, 9.008, 18.268], [8.523, 3.941, 18.6], [4.67, 5.375, 17.577], [0.766, 3.903, 23.754], [8.531, 3.907, 16.282], [9.852, 7.333, 19.461], [9.884, 3.964, 20.112], [3.251, 9.148, 21.992], [10.072, 9.368, 17.902], [2.404, 7.463, 15.999], [3.514, 7.168, 17.716], [8.502, 2.153, 21.992], [0.767, 0.402, 23.754], [7.388, 7.402, 22.283], [1.397, 0.833, 13.568], [3.575, 7.4, 23.807], [9.974, 9.151, 23.392], [5.858, 5.656, 19.597], [8.501, 9.154, 22.005], [3.247, 5.65, 21.991], [8.599, 0.255, 18.483], [0.73, 2.151, 21.799], [4.592, 3.952, 19.752], [7.126, 0.526, 19.969], [0.721, 5.654, 21.803], [3.254, 2.149, 21.998], [6.016, 3.906, 23.755], [5.652, 2.188, 19.519], [3.576, 0.398, 23.811], [5.929, 9.038, 19.636], [0.08, 2.626, 15.299], [4.21, 2.155, 17.944], [2.175, 8.927, 18.192], [7.389, 0.403, 22.288], [1.768, 7.382, 20.264], [8.5, 5.653, 22.002], [6.015, 7.396, 23.751], [8.659, 7.378, 17.849], [7.386, 3.903, 22.283], [2.971, 0.493, 18.273], [4.722, 2.15, 23.387], [8.416, 0.612, 16.524], [5.976, 2.156, 21.804], [9.4, 2.155, 18.393], [0.765, 7.402, 23.764], [5.976, 9.146, 21.798], [2.137, 3.9, 22.282], [2.138, 0.399, 22.284], [0.702, 9.0, 14.364], [2.872, 7.576, 13.785], [9.988, 7.271, 16.397], [6.741, 2.878, 17.96], [5.647, 1.311, 13.627], [2.511, 8.583, 12.026], [8.6, 8.082, 11.287], [6.706, 2.546, 14.993], [8.7, 1.835, 15.137], [0.875, 8.759, 16.342], [3.929, 2.007, 14.336], [4.643, 7.41, 19.432], [2.148, 5.763, 18.276], [2.144, 0.272, 16.333], [5.767, 10.409, 15.14], [1.731, 2.151, 18.26], [2.123, 1.878, 15.105], [2.123, 3.863, 16.245], [6.518, 4.136, 16.217], [10.074, 5.162, 17.911], [9.333, 0.446, 13.818], [5.034, 7.92, 14.55], [0.195, 4.561, 15.968]]}, "structure_after_r2SCAN": {"cell_angstrom": [10.5, 10.5, 29.0], "elements": "Si O O O O O O Si O Si O O Si O Si Si O O O O O O O Si O Si Si Si O Si O O Si O Si O O O Si Si O O O O O O Si Si O O O O O O Si Si O O O O O Si Si O O O O Si O Si O Si Hf O O Hf O O Hf Hf Hf O O Hf O O Hf O O O O O O Hf Hf O O Hf O O O O O O O O Hf O O Hf O O Hf Hf O O Hf O O O O O O Hf O Hf O O O Hf O O O Hf Hf Hf Hf O O O O O Hf Hf O Dy O O Zr O Dy O Zr Zr O O O O O O Zr O Zr O O O Zr", "tags": "11101010101011101001100101010110001111101001011000011100110100110100000121111222111222112121221211121112111222122122121122212111121221212121222211111111111111111111111", "positions_angstrom": [[7.074, 3.889, 11.694], [2.043, 0.212, 10.597], [6.597, 2.482, 12.279], [4.388, 4.452, 6.069], [1.57, 8.459, 9.478], [7.135, 4.186, 6.001], [2.662, 2.448, 11.815], [8.097, 5.47, 6.377], [6.806, 10.313, 12.276], [2.338, 1.19, 5.813], [6.412, 1.042, 9.812], [5.652, 2.505, 7.446], [5.678, 7.476, 9.625], [7.108, 6.636, 9.831], [9.902, 5.023, 12.522], [0.326, 8.301, 8.438], [7.374, 7.827, 15.61], [5.387, 7.601, 8.046], [7.51, 8.94, 6.98], [6.669, 5.399, 14.842], [3.694, 5.783, 12.851], [2.685, 3.723, 7.781], [7.8, 0.941, 7.57], [1.796, 3.587, 10.997], [9.202, 10.196, 5.424], [5.977, 10.435, 10.919], [0.176, 9.542, 5.756], [4.211, 5.431, 11.378], [9.549, 5.746, 5.676], [3.219, 1.245, 10.886], [10.441, 5.08, 14.076], [5.148, 8.707, 5.784], [6.307, 1.23, 8.218], [0.181, 9.492, 7.37], [0.418, 10.013, 13.32], [7.369, 7.22, 12.892], [9.511, 8.295, 9.354], [4.516, 6.729, 10.424], [7.353, 5.165, 9.088], [5.132, 10.328, 6.041], [8.394, 4.34, 12.577], [1.743, 5.409, 5.841], [5.978, 4.854, 8.282], [2.956, 4.675, 10.643], [0.517, 6.892, 7.648], [3.572, 1.839, 9.412], [6.783, 6.917, 14.296], [0.481, 6.482, 6.074], [0.49, 7.967, 5.288], [2.345, 2.781, 5.355], [3.814, 0.568, 5.495], [5.985, 8.946, 10.258], [0.227, 9.358, 11.799], [0.505, 4.038, 11.818], [2.765, 4.144, 6.21], [6.256, 7.944, 6.716], [7.671, 4.008, 10.159], [5.672, 4.73, 11.571], [8.501, 5.274, 7.952], [4.535, 0.518, 11.547], [6.557, 0.323, 5.378], [7.849, 10.387, 6.309], [5.974, 8.749, 15.703], [9.912, 6.429, 11.792], [1.267, 0.123, 5.183], [1.209, 2.836, 9.65], [5.297, 0.058, 7.666], [2.272, 2.344, 8.526], [1.971, 1.234, 7.396], [5.749, 4.013, 6.892], [7.004, 6.656, 6.097], [1.667, 9.18, 10.907], [10.267, 1.754, 23.19], [4.972, -0.199, 19.272], [7.437, 3.589, 19.989], [0.965, 5.284, 19.533], [10.258, -0.104, 19.826], [3.869, 3.503, 23.617], [2.427, 7.001, 22.095], [5.018, 5.251, 23.183], [3.315, 3.457, 18.071], [7.346, 6.924, 20.005], [7.61, 5.324, 17.866], [10.266, 5.253, 23.199], [6.267, 5.252, 21.598], [6.309, 0.001, 23.564], [0.728, 1.758, 19.576], [2.202, 3.491, 19.86], [9.118, 7.004, 23.625], [5.172, 8.5, 17.111], [9.121, 0.01, 23.625], [2.258, -0.046, 19.875], [9.119, 3.502, 23.62], [5.016, 8.748, 23.189], [0.994, 8.658, 19.535], [1.017, 8.746, 21.613], [7.767, 8.606, 18.135], [8.817, 3.538, 18.448], [4.976, 4.954, 17.302], [1.06, 3.505, 23.563], [8.8, 3.616, 16.182], [10.158, 6.967, 19.341], [10.195, 3.558, 19.947], [3.545, 8.75, 21.801], [10.354, 8.97, 17.736], [2.703, 7.135, 15.817], [3.818, 6.758, 17.491], [8.796, 1.754, 21.801], [1.061, 0.003, 23.563], [7.682, 7.003, 22.092], [1.614, 0.57, 13.517], [3.869, 7.001, 23.616], [10.268, 8.752, 23.2], [6.147, 5.264, 19.447], [8.796, 8.755, 21.814], [3.541, 5.252, 21.8], [8.886, -0.133, 18.322], [1.024, 1.752, 21.608], [4.881, 3.585, 19.549], [7.422, 0.16, 19.778], [1.015, 5.256, 21.612], [3.548, 1.75, 21.807], [6.31, 3.508, 23.564], [5.942, 1.81, 19.33], [3.87, -0.001, 23.62], [6.194, 8.633, 19.407], [0.302, 2.385, 15.163], [4.495, 1.76, 17.776], [2.475, 8.511, 18.03], [7.684, 0.004, 22.097], [2.07, 6.993, 20.088], [8.794, 5.254, 21.81], [6.309, 6.998, 23.559], [8.987, 6.974, 17.729], [7.68, 3.504, 22.092], [3.295, 0.071, 18.093], [5.016, 1.751, 23.196], [8.631, 0.27, 16.394], [6.27, 1.758, 21.613], [9.711, 1.772, 18.205], [1.06, 7.004, 23.573], [6.27, 8.747, 21.606], [2.431, 3.501, 22.091], [2.433, 0.0, 22.092], [0.89, 8.735, 14.26], [3.179, 7.571, 13.654], [10.322, 6.842, 16.271], [7.021, 2.528, 17.794], [5.807, 1.175, 13.599], [2.728, 8.548, 11.888], [8.686, 8.031, 11.275], [6.95, 2.324, 14.909], [8.919, 1.586, 15.078], [1.164, 8.4, 16.204], [4.084, 1.827, 14.322], [4.937, 6.976, 19.218], [2.487, 5.41, 18.133], [2.425, -0.152, 16.171], [5.95, 10.213, 15.11], [2.024, 1.728, 18.014], [2.299, 1.59, 15.09], [2.315, 3.587, 16.146], [6.736, 3.935, 16.144], [10.315, 4.853, 17.813], [9.521, 0.203, 13.738], [5.272, 7.712, 14.543], [0.369, 4.356, 15.82]]}, "notes_on_the_results": {"known_limit": "Where our DFT code holds a lanthanide's 4f shell in the core, it uses pslibrary's PAW files with an added f projector. That projector was set by agreement with VASP, so a repeat in VASP isn't wholly independent. "}, "run_times": ["melt and quench of 2 cells with the learned potential PET-MAD, 64 runs (167 atoms): 2,020 to 5,222 s each on 4 vCPUs (AMD EPYC, Intel Xeon).", "r²SCAN relaxation in our DFT code, 128 runs (167 atoms): 122 to 805 s each on 16 vCPUs (AMD EPYC, Intel Xeon).", "HSE06 single point in our DFT code, 4 runs (167 atoms): 458 to 646 s each on 16 vCPUs (AMD EPYC)."]}